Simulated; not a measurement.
{"formula": "Cs2In2(Te4O10)(TeO3)2", "space_group": "P-1", "property": "effective masses", "method": {"name": "r²SCAN without spin–orbit coupling or phonons, as the bare bands' conductivity masses, averaged over each edge's carriers at 300 K", "program": "The DFT code and BoltzTraP2 26.3.1"}, "notes": ["A carrier's mass is the harmonic mean over directions.", "The distance to the next band is the least at one k-point, among the states within 0.1 eV of the edge.", "Spin–orbit coupling on its heavy atoms can change the masses markedly.", "Coordinates of k are in the reciprocal axes of the conventional cell.", "The remaining notes are on the crystal's structure and ground state.", "The gap in r²SCAN is typically 20 to 30% too narrow, by our tests."], "caution": "Some of these results are doubtful; see the notes after them.", "values": {"electron_mass_mₑ": 3.7, "electron_masses_by_direction_mₑ": {"at 2° from a": 1.5, "at 4° from the normal to the ac plane": 9.3, "at 4° from c": 24}, "electron_density_of_states_mass_mₑ": 5.7, "effective_density_of_conduction_states_at_300_K_per_cm3": 3.4e+20, "conduction_bottom_at": "near k = (0.5, 0.3, 0.33)", "distance_to_the_next_conduction_band_eV": 0.28, "hole_mass_mₑ": 4.9, "hole_masses_by_direction_mₑ": {"at 11° from the normal to the ac plane": 2.4, "at 11° from c": 9.4, "at 13° from the normal to the bc plane": 12}, "hole_density_of_states_mass_mₑ": 5.9, "effective_density_of_valence_states_at_300_K_per_cm3": 3.6e+20, "valence_top_at": "near k = (0.22, 0.54, 0.47)", "distance_to_the_next_valence_band_eV": 0.0}, "structure": {"cell": {"a": 5.831, "b": 7.849, "c": 11.349, "alpha": 79.27, "beta": 89.44, "gamma": 70.03}, "sites": [["Cs", "2i", 0.1743, 0.6128, 0.3385], ["In", "1a", 0, 0, 0], ["In", "1f", 0.5, 0, 0.5], ["Te", "2i", 0.0721, 0.8276, 0.6524], ["Te", "2i", 0.2191, 0.5136, 0.9206], ["Te", "2i", 0.4856, 0.0227, 0.1655], ["O", "2i", 0.1108, 0.4708, 0.1016], ["O", "2i", 0.1683, 0.222, 0.4278], ["O", "2i", 0.1724, 0.7611, 0.9194], ["O", "2i", 0.2278, 0.5778, 0.7341], ["O", "2i", 0.2413, 0.127, 0.9025], ["O", "2i", 0.2761, 0.8928, 0.1477], ["O", "2i", 0.2884, 0.8168, 0.5296], ["O", "2i", 0.4076, 0.0775, 0.6733]], "relaxed_in": "r²SCAN", "starting_structure": "a measured one from the Crystallography Open Database"}, "ground_state": {"method": "r²SCAN", "program": "dft", "energy_above_hull_meV_per_atom": 0, "magnetic_order": "none"}, "notes_on_the_results": {"on_the_method": {"known_error": "We have no test on bands as narrow as its electrons' and holes', whose masses depend strongly on the functional, and whose real carriers often hop as small polarons."}}, "run_times": {"this_property": ["r²SCAN single point with band energies, 6 runs (26 atoms, 24 k-points): from 8 s (bands at 2 k-points) to 82 s (bands at 320 k-points) on 16 vCPUs (AMD EPYC), summing to 3.8 min.", "BoltzTraP2, band interpolation and Boltzmann transport (26 atoms, 6 bands, 580 irreducible k-points): 9 s on 4 vCPUs (AMD EPYC).", "Together these used 61 vCPU-minutes."]}}